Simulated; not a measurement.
{"film": "Ni", "face": "Ni(111)", "precursor": "Ni(CO)4", "co_reactants": ["H2O"], "about": "A calculated cycle of thermal atomic layer deposition (ALD), in growth on one face of the film itself, so it says nothing of nucleation on another material. Its values are calculated, and use a measurement only where they say so. The precursor and the process may never have been tried, and volatility wasn't calculated. * marks an adsorbed species, (g) a gas and (s) a solid. Formulas show which atoms are joined, and no multiple bonds.", "caveat": "In rev-vdW-DF2's tests of this slab with Cl, CO and an adatom, a finer k-mesh than the energies' moved an energy of adsorption by up to 0.01 eV (0.8%), a wider cell (where the site was the same) by 0.007 eV (0.4%), and more held layers by 0.01 eV (0.6%), where the percentages are of those energies' mean size. r²SCAN+rVV10 makes the clean slab a stronger magnet than rev-vdW-DF2 does (0.81 μB an atom against 0.65), and can stand apart on it: counted from CH₄ and H₂, it puts a C atom 0.48 eV higher, against at most 0.13 on the pure metals without spin.", "series": ["Thermal ALD on Ni(111) with H2O, in which the metal's precursor changes", "Thermal ALD on Ni(111) from Ni(CO)4, in which the co-reactant changes", "Thermal ALD from Ni(CO)4 and H2O, in which the film or its face changes"], "conditions": "Ni(CO)4 at 10 Pa for 2 s, then H2O at 100 Pa for 10 s, each followed by 5 s in vacuum.", "method": {"slab": "The slab was cut from the crystal at rev-vdW-DF2's lattice (a = 3.497 Å), and is 6.1 Å thick, with its lowest 50% of atoms held. It's a magnet in rev-vdW-DF2, with up to 0.7 μB on an atom, and the learned potentials that proposed its structures take no spin.", "dft": "Plane-wave PAW DFT in our DFT code. Each adsorbed fragment and each step was calculated alone on a slab about 11 to 14 Å wide. Learned potentials proposed poses and paths, and rev-vdW-DF2 gave the structures and the adsorbates' harmonic vibrations. r²SCAN+rVV10, optB88-vdW and RPBE are single points on those. optB88-vdW is close kin to rev-vdW-DF2, so their agreement shows little. RPBE has no dispersion, and can leave a molecule unbound on those structures, which acts as a false barrier to its landing, so its kinetics means little for bulky precursors.", "network": "The steps were listed by rule: the loss of each ligand, the scissions of small fragments, chosen transfers of H and of ligands, and the ways to volatile products. A step outside that list may be faster. A metal complex or silane that any of our cycles doses is taken only in the pose in which it lands, even where a step makes it on the face. Some have a form that is lower by 0.2 to about 2 eV, so such a step can be far too slow. No step here joins C* to C2*, which can matter. ", "rates": "Harmonic transition-state theory, on the adsorbates' own modes less a saddle's lowest, with those under 50 cm⁻¹ raised to that, and ideal gases with their full entropy. There's no tunnelling, and equivalent paths count once. Diffusion and a molecule's landing in its adsorbed state are assumed to have no barrier. An atom joins or leaves a solid, with no barrier, as a bare adatom. On a flat face a lone one usually lies well above the solid, so the last ligand may leave more easily at a real step or island. A metal atom can also do so with one of the face's O, as at a kink, and in a further run with one halogen. Either can give etching, which may or may not be real. Where DFT's layers of a compound film's own elements, or of Al or Zn, gather into islands, atoms also pass straight between those and the solids, which can speed etching as well as growth, though a step's values are a lone adatom's. Other atoms first have to leave theirs.", "simulation": "Our own mean-field rate equations, with 15 sites a nm² and nothing fitted to measurements, ran from the clean face for up to 100 cycles. Residues can go on building up for thousands, so even a growth that isn't marked as still changing may later fall, or stop. By-products never return, one with a metal, Si or B but no C or H leaves no faster than its vapour pressure in that functional allows (where it isn't also a reactant, and the calculated solids and 100 Pa of O2 can make it up; RPBE's is often many powers of ten above the others', and can give false etching), and the face keeps its structure. In a cycle, residues stay on top and block the face, and a solid that their chemical potentials favour is only noted. The precursor was also run by itself, on the steps that all its cycles on this face share, and once more with its metal's carbides, nitrides, oxides and phosphides free to grow and one atomic layer of the film within reach. Any carbon of its own can also become graphite, with no barrier, in a third such run, and in no other. In those three its own O, and its N except on a nitride, are crowded as its other fragments are. No other solid has a surface of its own, so the model can miss the growth of an oxide that ends a real window. The cycles ended sooner only where they repeated exactly, or were very slow to integrate. Any others are marked as still changing if their deposit varied by over 5% plus 0.005 atoms a nm² in the last 30, unless they swing. A swing's mean can depend on the time steps. Bare foreign adatoms that are under 1e-20 a site name no solid, unless the face also holds islands of them, or bare carbon chains.", "crowding": "A fragment's binding weakens as in DFT's layers of it, or of one with the same two or more atoms other than H, and steeply beyond the densest, which a small cell can make too sharp for a large ligand. Any other, and NH3, is raised by the layer's spreading pressure times its van der Waals footprint, and if it's volatile by at most its binding. Any attraction in DFT's layers is left out, unless single atoms gather into islands. A gas with a calculated vapour pressure counts as volatile above 1e-4 Pa, a sharp switch that can itself start or stop the growth. Only this cycle's own layers lend their curves, so another cycle on this face may crowd the same fragment differently. A molecule that may lie on top of the layer takes almost no room, so one that evaporates slowly can pile up past a layer. A metal complex's saddle is raised as its reactants are, and any other by the mean of its two sides. There are no hydrogen bonds between unlike species, so NH3 and H2O are hindered too much. In 5678 of our rev-vdW-DF2 calculations of a fragment or a saddle in a layer of another, made after this rule was chosen, the mean rise was 0.52 eV, and 0.80 eV by this rule, whose mean error was 0.50 eV (77% of the rises' mean size). 40% of those layers were of O, CO, Cl or F, and 75% on pure metals. A full layer can jam, since a step's products need their whole size in it, which can give a false lack of growth. Growth can be very sensitive to those sizes: making one residue 7% smaller cut one cycle's a hundredfold, and giving fragments that differ only in H their own sizes, in place of one, moved some onsets by over 200 K, in several functionals alike. The model also assumes that H crowds only H, that bare metal atoms crowd only each other, that a co-reactant's own O, N, halogen, Si, B, Al or Zn species crowd only each other (but for O beside a halide or oxide precursor), and that all the rest crowd each other. In DFT's layers those groups do crowd each other. The assumption stands in for a real layer's defects and for reactions on top of it, so the groups' amounts can add up to more than a real face holds. One further run has a single group."}, "checks_against_measurements": ["This model missed our pass mark against published processes (70% of each outcome right, and temperatures within 50 K, better than guessing their median and 75% in order). So did an earlier version, whose cases guided its changes. It ran at its own doses, on flat faces, and is fitted to no case, but wasn't built blind to any. Growth counted, self-limited or not, at any temperature that the paper tried, unless one foreign solid stayed favoured. The figures are rev-vdW-DF2's. Its new cases are too few for a pass. Of 6 processes that grew the metal, it grew it in 3, but all of those are just old cases with one more dose. In 6 that grew an oxide or a nitride, it grew no metal, but nothing else either. For 7 precursors, its temperatures of decomposition were a mean 219 K from the published ones (42% of the absolute temperature; +162 K with its sign), or 120 K (23%; +40 K) if their carbon can become graphite, against 85 K for guessing their median. Many of the published ones are only upper bounds, and one is disputed. On the old cases, which are no test of the changes, it grew the metal in 19 of the 24 that did (RPBE in 4, and rev-vdW-DF2 in 2 if every adsorbate crowds every other), and wrongly in 3 of the 11 that didn't. It was off by 78 K (16%; +58 K) in 18 lowest reported temperatures of growth, against 47 K for guessing, and by 267 K (50%; +255 K) in 8 of decomposition, or 126 K (24%; +37 K) with graphite, against 86 K. Temperatures outside 50 to 650 °C count as those ends, and without graphite 9 of the 15 precursors didn't decompose below 650 °C. Most of the processes that grew the metal burn the ligands of Ru, Rh or Ir, and none confirms the model's growth from a chloride, or of a silicide or an aluminide.", "The model also missed our pass mark on published processes for Co, Cu, Ni, Pt, W and four nitrides, with no silicide or aluminide among them. They were listed beforehand, but the model was then changed after runs on closely related cycles, and a few weren't calculated. In rev-vdW-DF2 it grew the metal in 13 of 15 that did (7 if every adsorbate crowds every other, and 4 in RPBE), though two of those were only a Cu precursor's own decomposition. The count stayed at 13 until more of nitrogen's steps were added, which made it 14, but that came after these results had been seen, so the gain is no test. It grew the metal in just 2 of 12 more that had been set aside as poorer tests. It grew a conducting nitride in 2 of 10 that did, and only from 450 °C. Of 28 that gave an oxide, another nitride or nothing, it wrongly grew the conductor in 11 (4 with that crowding), and nothing in 14. With O₂ or O₃ as the only co-reactant, all 12 processes of Co, Cu, Ni and W really gave oxides, but it gave the metal in 7. It was off by a mean 122 K (23% of the absolute temperature; +89 K with its sign) in 11 lowest reported temperatures of growth, most of all on the nitrides, against 79 K for guessing their median. In 11 temperatures of decomposition, many only bounds and none on Cu or Ni, it was off by 264 K (51%; +264 K), or 135 K (26%; +84 K) with graphite, against 66 K. Those figures count as 650 °C the 2 that didn't grow below that, and the 7 that didn't decompose (1 with graphite).", "Against the tabulated enthalpies of 26 whole reactions of 12 precursors (halides, carbonyls and RuO₄), for each molecule of precursor, the mean absolute error was 1.57 eV (47% of the mean size) in rev-vdW-DF2, 1.59 (47%) in r²SCAN+rVV10, 1.94 (57%) in optB88-vdW and 1.76 (52%) in RPBE. Every one was too far uphill in every method, so the methods' spread doesn't show this error. VASP repeated three of them in all but RPBE, and was a further 0.05 to 0.36 eV uphill (2% to 13% of the error). In rev-vdW-DF2, 93 differences between them of over 0.3 eV (5.1 on average) were 15% off, and 95% had the right sign. So rev-vdW-DF2 missed our pass mark (0.5 eV and 15%). For 3 that burn two precursors' ligands, the mean absolute error was 5.53 eV (8.9% of the mean size) in rev-vdW-DF2, 4.46 (7.1%) in r²SCAN+rVV10, 5.67 (9.1%) in optB88-vdW and 4.88 (7.8%) in RPBE. So rev-vdW-DF2 missed our pass mark (the same).", "Against 15 barriers of small molecules on Ru, Rh, Ir and NiAl, derived from measurements (three are those of functionals that match molecular beams, one of them RPBE), the mean absolute error was 0.41 eV (46% of the mean size) in rev-vdW-DF2, 0.50 (55%) in r²SCAN+rVV10, 0.35 (39%) in optB88-vdW and 0.16 (18%) in RPBE. On average rev-vdW-DF2 put the 7 from the gas 0.56 eV (77%) too low, the 5 splittings on the surface 0.29 eV (31%) too low and the 3 recombinations 0.28 eV (22%) too high. In rev-vdW-DF2, 29 differences between them of over 0.2 eV (0.87 on average) were 58% off, and 86% had the right sign. So rev-vdW-DF2 missed our pass mark (0.2 eV and 25%, with differences under 50% off and 85% right in sign). RPBE met it. Trends between faces are barely tested. No measured case had a halogen, a precursor or a large ligand, or was on Mo or a silicide.", "Against 9 binding energies of H, O and small molecules on Ru, Rh and Ir, derived from measurements, the mean absolute error was 0.33 eV (29% of the mean size) in rev-vdW-DF2, 0.49 (43%) in r²SCAN+rVV10, 0.33 (29%) in optB88-vdW and 0.29 (25%) in RPBE. In rev-vdW-DF2, all of them were too strong. RPBE's error is mostly that of NH₃ and two alkanes, which it binds too weakly or not at all. In rev-vdW-DF2, 7 differences between them of over 0.2 eV (0.61 on average) were 25% off, and 100% had the right sign. So rev-vdW-DF2 missed our pass mark (0.2 eV and 25%, with differences under 50% off and 85% right in sign). Trends between faces are barely tested. No measured case had a halogen, a precursor or a large ligand, or was on Mo or a compound."], "this_network": {"fragments": 37, "steps": {"with a saddle": 56, "with no saddle on their lowest proposed path": 2}, "layers": 10}, "how_steps_are_given": "Each functional's list is the reaction energy and the barrier (electronic, in eV), and log10 of the rate constant per second at 200, 300 and 400 °C. All are for the bare face, and count from reactants that lie apart, so crowding changes them. A rate is the constant times each reactant's coverage, and a landing's is for one site at its dose's pressure. The bonds and the prefactor are rev-vdW-DF2's, and the prefactor goes with the electronic barrier at 300 °C. The lists of fastest steps rank only scissions, chosen transfers and desorption, and not additions or most other reverse steps, which may be faster.", "cycle": {"simulation": "rev-vdW-DF2's at 75 °C", "outcome": "unlimited growth", "its last cycle's balance for each Ni atom, to two figures, without traces but with side reactions, which an endless supply of gas can make huge": "Ni(CO)4(g) + 0.079 H2O(g) → Ni(s) + 0.079 CO2(g) + 3.9 CO(g) + 0.079 H2(g)", "route": "One closed route along that cycle's net flows, for one unit of Ni. Others run beside it, so its net reaction needn't be the balance. On balance this route takes up no H2O.", "net": {"reaction": "Ni(CO)4(g) → Ni(s) + 4 CO(g)", "electronic energy, and free energy at 200, 300 and 400 °C with each gas at 1 bar, in eV": {"rev-vdW-DF2": [2.85, 0.69, 0.28, -0.12], "r²SCAN+rVV10": [2.96, 0.81, 0.4, 0.0], "optB88-vdW": [2.76, 0.6, 0.19, -0.21], "RPBE": [2.65, 0.5, 0.09, -0.31]}, "agreement": "The functionals agree on the sign at 300 °C, where they differ by up to 0.31 eV, or 129% of its mean size.", "by_other_methods": {"about": "Enthalpy at 298 K, partly from measurement. The gases and the solid's free atoms are in each method, in Gaussians, with rev-vdW-DF2's vibrations. The atoms condense by their elements' measured enthalpies of sublimation (CRC Handbook, 2000), and a compound forms from its elements in rev-vdW-DF2. It has no spin–orbit coupling, whose lowering of a heavy atom would put deposition further downhill. No rate or simulation uses it. Against the tabulated enthalpies of 12 reductions of gaseous halides and oxides by H₂, the mean absolute error was 0.46 eV (20% of the mean size) in ωB97M-V, 0.55 (23%) in ωB97M(2) and 0.35 (15%) in CCSD(T). So ωB97M-V missed our pass mark (0.5 eV and 15%). On the 26 reactions by which the slabs' methods were checked, the mean absolute error was 0.72 eV (21% of the mean size) in ωB97M-V, 0.85 (25%) in ωB97M(2) and 0.32 (9.4%) in CCSD(T). On the 3 that burn ligands, the mean absolute error was 1.68 eV (2.7% of the mean size) in ωB97M-V, 1.68 (2.7%) in ωB97M(2) and 0.32 (2.1%) in CCSD(T) (on the 1 that gave a value). No scored case had Rh or Ir. The double hybrid ωB97M(2) can break down on Ni and Co complexes: it gives 4.0 eV for Ni(CO)4 → Ni + 4 CO, over twice CCSD(T)'s 1.9. No scored case had Co.", "enthalpy_at_25_°C_eV": {"CCSD(T)": 1.86, "ωB97M-V": 0.74, "ωB97M(2)": 4.01}}}, "doses": [{"dose": "Ni(CO)4", "sum": "Ni(CO)4(g) → Ni(s) + 4 CO(g)", "steps": [{"step": "Ni(CO)4(g) → Ni(CO)4*", "rev-vdW-DF2": [-2.75, 0.0, 3.8, 3.7, 3.7], "r²SCAN+rVV10": [-3.07, 0.0, 3.8, 3.7, 3.7], "optB88-vdW": [-2.69, 0.0, 3.8, 3.7, 3.7], "RPBE": [-1.13, 0.0, 3.8, 3.7, 3.7]}, {"step": "Ni(CO)4* → Ni(CO)3* + CO*", "note": "Its lowest proposed path had no saddle. Any further barrier is the height of a pose on that path over the lowest one.", "rev-vdW-DF2": [-1.15, 0.0, 13.0, 13.1, 13.1], "r²SCAN+rVV10": [-1.12, 0.0, 13.0, 13.1, 13.1], "optB88-vdW": [-1.01, 0.0, 13.0, 12.9, 12.7], "RPBE": [-0.65, 0.03, 11.1, 11.1, 11.1], "log10_prefactor": 13.1}, {"step": "Ni(CO)3* → Ni(CO)2* + CO*", "note": "Its lowest proposed path had no saddle. Any further barrier is the height of a pose on that path over the lowest one.", "rev-vdW-DF2": [-0.18, 0.0, 13.0, 13.1, 13.1], "r²SCAN+rVV10": [0.09, 0.09, 11.8, 12.0, 12.2], "optB88-vdW": [-0.14, 0.0, 13.0, 13.1, 13.1], "RPBE": [-0.3, 0.0, 13.0, 13.1, 13.1], "log10_prefactor": 13.1}, {"step": "Ni(CO)2* → Ni(CO)* + CO*", "rev-vdW-DF2": [0.11, 0.24, 9.8, 10.3, 10.6], "r²SCAN+rVV10": [0.1, 0.2, 10.2, 10.6, 10.9], "optB88-vdW": [0.04, 0.17, 10.5, 10.8, 11.1], "RPBE": [0.01, 0.18, 10.4, 10.8, 11.0], "bonds_at_the_saddle": "Ni–O 3.23 Å", "log10_prefactor": 12.4}, {"step": "Ni(CO)* → Ni* + CO*", "rev-vdW-DF2": [-0.03, 0.09, 11.7, 11.9, 12.0], "r²SCAN+rVV10": [0.11, 0.16, 11.0, 11.3, 11.5], "optB88-vdW": [-0.06, 0.06, 12.0, 12.1, 12.2], "RPBE": [-0.14, 0.01, 12.6, 12.6, 12.6], "bonds_at_the_saddle": "Ni–C 2.98 Å", "log10_prefactor": 12.7}, {"step": "CO* → CO(g)", "times": "4", "rev-vdW-DF2": [2.01, 2.01, -4.7, -1.1, 1.4], "r²SCAN+rVV10": [2.03, 2.03, -4.9, -1.3, 1.2], "optB88-vdW": [1.93, 1.93, -3.9, -0.4, 2.0], "RPBE": [1.48, 1.48, 1.0, 3.6, 5.4], "log10_prefactor": 16.5}, {"step": "Ni* → Ni(s)", "reaction_energy_eV": {"rev-vdW-DF2": -1.17, "r²SCAN+rVV10": -1.26, "optB88-vdW": -1.11, "RPBE": -1.05}}]}]}, "competing_reactions": {"fastest_steps_of_each_reactant_and_ligand": {"Ni(CO)4*": [{"step": "Ni(CO)4* → Ni(CO)3* + CO*", "values": "as above"}, {"step": "Ni(CO)4* → Ni(CO)4(g)", "rev-vdW-DF2": [2.75, 2.75, -11.8, -6.8, -3.3], "r²SCAN+rVV10": [3.07, 3.07, -15.1, -9.6, -5.7], "optB88-vdW": [2.69, 2.69, -11.1, -6.2, -2.8], "RPBE": [1.13, 1.13, 5.5, 7.5, 8.9], "log10_prefactor": 17.4}], "H2O*": [{"step": "H2O* → H2O(g)", "rev-vdW-DF2": [0.44, 0.44, 10.6, 11.2, 11.6], "r²SCAN+rVV10": [0.59, 0.59, 9.0, 9.9, 10.5], "optB88-vdW": [0.46, 0.46, 10.4, 11.0, 11.5], "RPBE": [0.05, 0.05, 13.0, 13.1, 13.1], "log10_prefactor": 15.1}, {"step": "H2O* + O* → 2 OH*", "rev-vdW-DF2": [-0.25, 0.35, 8.7, 9.2, 9.6], "r²SCAN+rVV10": [-0.7, 0.13, 11.0, 11.1, 11.2], "optB88-vdW": [-0.26, 0.33, 8.9, 9.4, 9.8], "RPBE": [0.01, 0.45, 7.6, 8.3, 8.8], "bonds_at_the_saddle": "O–H 1.65 Å, H–O 1.02 Å", "log10_prefactor": 12.3}, {"step": "H2O* → OH* + H*", "rev-vdW-DF2": [-0.47, 0.92, 4.2, 5.6, 6.5], "r²SCAN+rVV10": [-0.73, 1.0, 3.4, 4.9, 6.0], "optB88-vdW": [-0.45, 0.95, 4.0, 5.4, 6.4], "RPBE": [-0.17, 1.01, 3.3, 4.8, 5.9], "bonds_at_the_saddle": "O–H 1.53 Å", "log10_prefactor": 13.7}], "CO*": [{"step": "CO* → CO(g)", "values": "as above"}, {"step": "CO* → C* + O*", "rev-vdW-DF2": [1.17, 2.83, -17.4, -12.2, -8.6], "r²SCAN+rVV10": [1.05, 2.79, -17.0, -11.9, -8.3], "optB88-vdW": [1.19, 2.84, -17.6, -12.3, -8.7], "RPBE": [1.51, 3.11, -20.4, -14.7, -10.7], "bonds_at_the_saddle": "C–O 1.83 Å", "log10_prefactor": 12.7}]}, "the_precursor_alone": {"about": "One dose and purge of the precursor on the clean face at 400 °C, in rev-vdW-DF2's simulation.", "gases_given_off_less_taken_up_per_nm2": {"CO(g)": 620000, "Ni(CO)4(g)": -160000}, "left_on_each_nm2": {}, "one_of_its_routes": "Ni(CO)4(g) → Ni(s) + 4 CO(g)", "steps": [{"step": "Ni(CO)4(g) → Ni(CO)4*", "values": "as above"}, {"step": "Ni(CO)4* → Ni(CO)3* + CO*", "values": "as above"}, {"step": "Ni(CO)3* → Ni(CO)2* + CO*", "values": "as above"}, {"step": "Ni(CO)2* → Ni(CO)* + CO*", "values": "as above"}, {"step": "Ni(CO)* → Ni* + CO*", "values": "as above"}, {"step": "CO* → CO(g)", "times": "4", "values": "as above"}, {"step": "Ni* → Ni(s)", "values": "as above"}]}, "by_thermodynamics": {"about": "Each reactant's most favourable overall reaction by itself or with the film, whatever its rate, among the calculated solids and this network's gases, by rev-vdW-DF2's free energy at 300 °C.", "Ni(CO)4": {"reaction": "Ni(CO)4(g) → Ni(s) + 2 C(s) + 2 CO2(g)", "electronic energy, and free energy at 200, 300 and 400 °C with each gas at 1 bar, in eV": {"rev-vdW-DF2": [-2.22, -2.36, -2.4, -2.44], "r²SCAN+rVV10": [-2.35, -2.49, -2.53, -2.57], "optB88-vdW": [-2.1, -2.24, -2.28, -2.31], "RPBE": [-1.62, -1.76, -1.8, -1.84]}, "agreement": "The functionals agree on the sign at 300 °C, where they differ by up to 0.73 eV, or 32% of its mean size."}, "H2O": "none"}, "decomposition_in_the_gas": {"method": "Single points in Gaussian bases in our DFT code, on PBE0-D3(BJ) structures, for the single steps that a search with the learned potential OrbMol-v2 found likeliest. Saddles have transition-state theory's rates, and bonds that break without one a ceiling, from rejoining at every collision. The rates are for 10 Pa of the vapour in 100 Pa of N2, and are forward ones alone, so less is lost where the products rejoin. Surfaces, chains and routes of several steps aren't counted, and can be far faster. Against 5 measured rates of silanes' and aluminium alkyls' eliminations at high pressure, the rates were off by a mean factor of 18.1 in ωB97M-V, 19.8 in PBE0-D3(BJ) and 86.0 in r²SCAN-D4. As free-energy barriers, in ωB97M-V, 8 differences between them of over 0.2 eV (0.68 on average) were 29% off, and 100% had the right sign. So ωB97M-V missed our pass mark (tenfold, with differences under 50% off and 85% right in sign). No transition metal's rate was checked, nor the slowing at low pressure. These rates aren't in the simulation.", "Ni(CO)4": {"fastest_at_400_°C": "Ni(CO)4 → Ni(CO)3 + CO", "doubts": ["Some of these results are doubtful; see the notes after them."], "log10 of a ceiling on the calculated channels' forward rate per second at 200, 300 and 400 °C": {"ωB97M-V": [4.4, 5.4, 6.0], "PBE0-D3(BJ)": [3.4, 4.7, 5.5], "r²SCAN-D4": [1.8, 3.6, 4.7], "ωB97M(2)": [0.3, 2.5, 3.9], "CCSD(T)": [2.6, 4.2, 5.1]}, "notes_on_the_results": {"doubts": ["ωB97M-V's energy of Ni(CO)4 → Ni(CO)3 + CO is 29 kJ/mol below CCSD(T)'s 131 (both electronic), so the main value is unsure."]}}, "H2O": {"fastest_at_400_°C": "H2O → OH + H", "log10 of a ceiling on the calculated channels' forward rate per second at 200, 300 and 400 °C": {"ωB97M-V": [-45.4, -36.0, -29.4], "PBE0-D3(BJ)": [-44.1, -35.0, -28.5], "r²SCAN-D4": [-44.1, -34.9, -28.5], "ωB97M(2)": [-45.7, -36.3, -29.6], "CCSD(T)": [-45.7, -36.3, -29.6]}}}}, "simulated_growth": {"about": "Simulated every 25 °C. Growth is the metal's atoms a nm² in the last cycle, and counts from 0.15. It's unlimited, as in chemical vapour deposition, if it's over 30 or if a dose of the precursor by itself still deposits over a quarter as much after 200 to 1,900 s of it, on the shared steps, which lack any traps or routes that this cycle's add. That deposit may then still be changing, by tenfold or more. What one reactant deposits otherwise is named at about that share, and etching is a net loss of the metal. Such rates assume an endless supply of gas. Self-limited growth needn't be saturated, since the cycle may clear the residues that stop a reactant by itself. A window is where growth is self-limited, the metal's share of the deposit is within 9 at.% of the film's, the precursor doesn't go on depositing with its residues, and no foreign solid is named. One is named only if it's favoured at the end of every dose (in unlimited growth, of the precursor's), among the elements and the incomplete set of compounds, nearly all binary, that were calculated. The face also has to hold over one atom a nm² of each of its foreign elements, even if only in whole ligands, so a solid may be favoured within a window too. Of several, the one that gains most for each of its atoms is named, though another may be more stable. All four functionals put every checked deposition from a halide, a carbonyl or RuO4 too far uphill, by about half of its enthalpy's mean size, so a lack of growth, or etching, may be false even where they agree.", "doubt": "With no Hubbard U, rev-vdW-DF2 forms NiO from its elements with a static energy of -1.50 eV, 40% less in size than r²SCAN+rVV10's -2.51, so it may miss an oxide. The precursor's carbon has no sink in the model's main runs, so any that stays shuts the face, and limits the growth by assumption. A lack of deposition by the precursor alone, or a window's upper end, is therefore no sign that it's stable. In the other limit, if its carbon can also become graphite with no barrier, which may be too easy, the precursor alone first goes on depositing at 75 °C in rev-vdW-DF2. Only bare C atoms and chains become graphite, so any other fragments can jam the face, and delay that by over 100 K.", "rev-vdW-DF2": {"outcomes": {"50 °C": "no growth of Ni", "75 to 400 °C": "unlimited growth", "425 to 650 °C": "unlimited growth, with solid C favoured"}, "°C": [100, 150, 200, 250, 300, 350, 400], "Ni in a cycle": [3.4, 130, 2200, 22000, 120000, 160000, 160000], "Ni from the precursor alone, with no sink for its carbon": [3.4, 130, 2200, 22000, 120000, 160000, 160000], "Ni from the precursor alone, if its residues can form solids, and its carbon graphite, with no barrier": [3.4, 130, 2200, 22000, 120000, 160000, 160000], "C left in broken ligands by its first dose": [0, 0, 0, 0, 0, 0, 0], "at_50_°C_where_the_cycles_give_no_growth": {"left_on_each_nm2": {"CO*": 9.5, "O*": 4.8, "H*": 0.25}, "most_limiting_step": "CO* → CO(g), in the dose and purge of Ni(CO)4. Its barrier on the bare face is 2.01 eV. Made ten times faster both ways, it raises the growth a few cycles later from 0.03 to 0.2, the most of 7 tried that pile up no residue. Over the last 20 of 200 more cycles the mean growth is 0.2 with that haste, and 0.03 without."}}, "r²SCAN+rVV10": {"outcomes": {"50 °C": "no growth of Ni", "75 °C": "unlimited growth, with solid NiO favoured", "100 to 125 °C": "unlimited growth, with solid C favoured", "150 to 375 °C": "unlimited growth", "400 to 650 °C": "unlimited growth, with solid C favoured"}, "°C": [100, 150, 200, 250, 300, 350, 400], "Ni in a cycle": [1.3, 44, 870, 9500, 64000, 160000, 160000], "Ni from the precursor alone, with no sink for its carbon": [1.3, 44, 870, 9500, 64000, 160000, 160000], "Ni from the precursor alone, if its residues can form solids, and its carbon graphite, with no barrier": [1.3, 44, 870, 9500, 64000, 160000, 160000], "C left in broken ligands by its first dose": [0, 0, 0, 0, 0, 0, 0], "at_50_°C_where_the_cycles_give_no_growth": {"left_on_each_nm2": {"CO*": 9.5, "OH*": 3.5, "H*": 2.8, "O*": 1.1}, "most_limiting_step": "CO* → CO(g), in the dose and purge of Ni(CO)4. Its barrier on the bare face is 2.03 eV. Made ten times faster both ways, it raises the growth a few cycles later from 0.027 to 0.18, the most of 5 tried that pile up no residue. Over the last 20 of 200 more cycles the mean growth is 0.18 with that haste, and 0.027 without."}}, "optB88-vdW": {"outcomes": {"50 °C": "no growth of Ni", "75 to 400 °C": "unlimited growth", "425 to 625 °C": "unlimited growth, with solid C favoured", "650 °C": "unlimited growth"}, "°C": [100, 150, 200, 250, 300, 350, 400], "Ni in a cycle": [10, 350, 5400, 47000, 160000, 160000, 160000], "Ni from the precursor alone, with no sink for its carbon": [10, 350, 5400, 47000, 160000, 160000, 160000], "Ni from the precursor alone, if its residues can form solids, and its carbon graphite, with no barrier": [10, 350, 5400, 47000, 160000, 160000, 160000], "C left in broken ligands by its first dose": [0, 0, 0, 0, 0, 0, 0], "at_50_°C_where_the_cycles_give_no_growth": {"left_on_each_nm2": {"CO*": 9.5, "O*": 4.8}, "most_limiting_step": "CO* → CO(g), in the dose and purge of Ni(CO)4. Its barrier on the bare face is 1.93 eV. Made ten times faster both ways, it raises the growth a few cycles later from 0.11 to 0.73, the most of 4 tried that pile up no residue. Over the last 20 of 200 more cycles the mean growth is 0.73 with that haste, and 0.11 without."}}, "RPBE": {"outcomes": {"50 to 650 °C": "unlimited growth"}, "°C": [100, 150, 200, 250, 300, 350, 400], "Ni in a cycle": [740, 12000, 80000, 170000, 170000, 160000, 160000], "Ni from the precursor alone, with no sink for its carbon": [740, 12000, 80000, 170000, 170000, 160000, 160000], "Ni from the precursor alone, if its residues can form solids, and its carbon graphite, with no barrier": [740, 12000, 80000, 170000, 170000, 160000, 160000], "C left in broken ligands by its first dose": [0, 0, 0, 0, 0, 0, 0]}, "rev-vdW-DF2, if every adsorbate crowds every other": {"50 °C": "no growth of Ni", "75 to 475 °C": "unlimited growth", "500 to 650 °C": "unlimited growth, with solid C favoured"}}, "one_simulated_cycle": {"about": "Cycle 18 of rev-vdW-DF2's simulation at 75 °C, on each nm². Only the largest amounts are given.", "doses": [{"dose": "Ni(CO)4", "gases_given_off_less_taken_up": {"CO(g)": 1.5, "Ni(CO)4(g)": -0.39, "CO2(g)": 0.027, "H2(g)": 0.0086}, "left_after_its_purge": {"CO*": 9.5, "O*": 4.8, "H*": 0.15}}, {"dose": "H2O", "gases_given_off_less_taken_up": {"H2O(g)": -0.031, "H2(g)": 0.022}, "left_after_its_purge": {"CO*": 9.5, "O*": 4.8, "H*": 0.17}}]}, "simulated_window_up_to_400_°C": {"rev-vdW-DF2": "none", "r²SCAN+rVV10": "none", "optB88-vdW": "none", "RPBE": "none", "agreement": "No functional has one.", "rev-vdW-DF2, if every adsorbate crowds every other": "none"}}